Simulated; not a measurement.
{"formula": "SrLaI4", "space_group": "C2/c", "property": "orbital make-up of the electronic states", "method": {"name": "r²SCAN+rVV10, with Löwdin's projections of the states", "program": "our DFT code", "known_error": "In our tests on 61 crystals, our DFT code and VASP agreed within 0.05 eV on a centre and 1 point on a share nine times in ten, but another choice of orbitals often changes a share by 10 to 60% of itself, and typically moves a centre by 0.1 eV, or by 0.3 for an early metal's d and 0.7 for a metal's p."}, "notes": ["Our DFT code projects the states on free atoms' orbitals, made orthogonal by Löwdin's method, and our own script averages over energy, so counts and shares are approximate.", "A shell's centre is the mean energy of the middle 80% of its filled states, over all its element's atoms, and its marks are the means around their 10% and 90% points. Its count includes its share of the bonds, so a formally empty shell has one too.", "Energies are from the Fermi level, and states are counted down to −12 eV, or −17 for La 5d and I 5p. A shell may have gaps between its marks, so its centre is a mean and needn't be a level. Weight in a distant band can pull a mark far out, and the centre too.", "Densities of states are of both spins, and are converged to about 5%, except beside narrow peaks and in dips. Those at the Fermi level are averaged over about 0.1 eV, so beside a steep edge they take in its tail.", "The rest of the states lies in shells that aren't named, such as most elements' outer s, or in no orbital, as between the atoms. Most metals' empty p shells aren't projected on, so their neighbours' counts and shares take in part of that weight.", "The empty d shell of Sr is projected on for the shares, and not for the counts.", "The d shells of Sr and La are wide enough to take in part of the neighbours' states, so their weight in the filled states and at the Fermi level can be too high.", "The f shell of La is empty in the free atom, so its count is mixed in from other states, and its weight in the filled states and at the Fermi level depends much on the projection.", "These states are calculated without spin–orbit coupling, which would split I 5p."], "caution": "Some of these results are doubtful; see the notes after them.", "values": {"filled_shells": {"La 5d": {"electrons_per_atom": 2.1, "centre_eV": null, "lower_mark_eV": null, "upper_mark_eV": -0.6}, "La 4f": {"electrons_per_atom": 0.2, "centre_eV": -2.7, "lower_mark_eV": -5.5, "upper_mark_eV": -0.1}, "I 5p": {"electrons_per_atom": 5.5, "centre_eV": -5.11, "lower_mark_eV": -6.3, "upper_mark_eV": -4.0}}, "states_at_the_fermi_level_per_eV_per_atom": 0.003, "mean_states_per_eV_per_atom_in_ranges_from_the_fermi_level": {"−1.5 to 0 eV": 0.11, "−0.3 to 0 eV": 0.086, "0 to 0.3 eV": 0.11, "0 to 1.5 eV": 2.23}, "shares_at_the_fermi_level_percent": {"La 5d": 53, "La 4f": 35, "Sr 4d": 3, "I 5p": 3, "the rest": 7}, "states_at_the_fermi_level_per_eV_per_atom_of_its_element": {"Sr 4d": 0.0, "La 5d": 0.008, "La 4f": 0.005, "I 5p": 0.0}}, "structure": {"cell": {"a": 10.236, "b": 14.862, "c": 7.437, "beta": 124.59}, "sites": [["Sr", "4e", 0, 0.1357, 0.25], ["La", "4e", 0, 0.5001, 0.25], ["I", "8f", 0.1234, 0.321, 0.5925], ["I", "8f", 0.1936, 0.0626, 0.7631]], "relaxed_in": "r²SCAN+rVV10", "starting_structure": "a measured one from the Crystallography Open Database"}, "ground_state": {"method": "r²SCAN+rVV10", "program": "our DFT code", "energy_above_hull_meV_per_atom": 0, "magnetic_order": "none"}, "notes_on_the_results": {"notes": ["Part of La 5d lies far down, among the s bands, which pull its lower mark down to −10.8 eV, and can pull its centre too, which comes out at −3.92 eV, so neither is given as a value.", "Averaged over about 0.1 eV, the curve that gives the ranges' means has 0.092 at its own Fermi level, so the figures at the Fermi level depend much on how the states are smeared and sampled.", "Within 1.5 eV of the Fermi level the density of states, per eV and atom and averaged over about 0.1 eV, is highest (5.57) at +0.65 eV. It stays above half of that from +0.48 to +0.83 eV. Unaveraged, it is under 0.002, as in a gap or a very light band, from about −3.67 to −1.42 eV.", "The remaining notes are on the crystal's structure and ground state.", "The ground state's bands, in r²SCAN+rVV10, touch or overlap only slightly, and that functional can close a real gap."]}, "run_times": {"this_property": ["Our DFT code, r²SCAN+rVV10 single point with density of states, 2 runs (12 atoms, 5×5×5 k-mesh, 10×10×10 k-mesh for the density of states): 98 s to 1.9 min each on 16 vCPUs (AMD EPYC).", "Of these, the runs added for the analysis of the shells (methods run: r²SCAN+rVV10) used 30 vCPU-minutes.", "Of these, the runs added for the analysis of the Fermi level (methods run: r²SCAN+rVV10) used 26 vCPU-minutes.", "A calculation may also rest on runs that weren't added for it."]}}